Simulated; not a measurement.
{"formula": "Ca2Ir4SnGe3", "space_group": "P-4m2", "property": "relaxed structure and formation energy", "method": {"name": "r²SCAN", "program": "our DFT code", "known_error": "On alloys and other crystals with few anions or none in our tests, it missed measured formation enthalpies by 0.05 eV per atom and volumes by 1.5% on average. Its competing phases and elements may have used any of our builds. Put on one zero, their energies agreed within 0.13 meV per atom in nine of ten, but about one magnetic run in fifty ended in another state."}, "notes": ["A learned potential took the relaxation's first steps, and DFT finished it. No distortion of lower symmetry was looked for, except any that an order of spins or orbitals brings, so the crystal may be unstable against one.", "The values with spin–orbit coupling rest on a further run, with no atom moved. All the others leave it out. In our tests on six compounds, our DFT code and VASP differed by 0.01 eV per atom on average in the coupling's effect on the formation energy.", "The hull is built from a list of measured and predicted phases of these elements, in the same method. Most of those were relaxed by a learned potential and then loosely by DFT, which in a few left the potential's cell as it was.", "In our tests the cohesive energies of 22 transition metals missed by 0.4 eV per atom on average, and a compound carries its elements' errors in proportion.", "The states at the Fermi level are averaged over about 0.1 eV.", "A label such as Ir1 counts that element's sites, in the structure's order.", "The formation energy is relative to fcc Ca, fcc Ir, grey Sn and diamond Ge.", "Our list of phases has no other structure of this formula, so none was compared.", "r²SCAN puts grey tin, the reference for Sn, about 0.1 eV per atom too far below white tin, the metal (against the real difference in Mehl et al., arXiv:2010.07168). So a metal's formation energy can be about 0.1 eV too high for each Sn atom, as our fit to measured intermetallics also finds, with a wide scatter. That changes its energy above the hull only where elemental Sn is a competing phase."], "structure": {"cell": {"a": 4.227, "c": 10.482}, "sites": [["Ca", "2g", 0, 0.5, 0.2386], ["Ir", "1a", 0, 0, 0], ["Ir", "1b", 0.5, 0.5, 0], ["Ir", "2g", 0, 0.5, 0.6417], ["Sn", "1c", 0.5, 0.5, 0.5], ["Ge", "1d", 0, 0, 0.5], ["Ge", "2g", 0, 0.5, 0.8756]], "relaxed_in": "r²SCAN", "before_relaxation": {"source": "a calculated one from the Alexandria database", "space_group": "P-4m2", "cell": {"a": 4.266, "c": 10.572}, "sites": [["Ca", "2g", 0, 0.5, 0.2389], ["Ir", "1a", 0, 0, 0], ["Ir", "1b", 0.5, 0.5, 0], ["Ir", "2g", 0, 0.5, 0.6416], ["Sn", "1c", 0.5, 0.5, 0.5], ["Ge", "1d", 0, 0, 0.5], ["Ge", "2g", 0, 0.5, 0.8749]]}}, "values": {"formation_energy_eV_per_atom": -0.638, "energy_above_hull_meV_per_atom": 47, "cohesive_energy_eV_per_atom": 5.39, "band_gap_eV": 0.0, "states_at_fermi_level_per_eV_per_atom": 0.4, "unenhanced_sommerfeld_coefficient_mJ_per_K2_per_mol_of_atoms": 0.95, "density_g_per_cm3": 10.51, "volume_Å3_per_atom": 18.73, "magnetic_order": "none", "formation_energy_with_spin_orbit_eV_per_atom": -0.619, "band_gap_with_spin_orbit_eV": 0.0, "states_at_fermi_level_with_spin_orbit_per_eV_per_atom": 0.39, "dimensions_of_bonding": 3, "is_polar": false, "nearest_neighbours_Å": {"Ir–Ge": 2.45, "Ir–Sn": 2.58, "Ca–Ge": 3.22}, "neighbours": {"Ca": "6 Ge (4 at 3.22 and 2 at 3.46 Å), 8 Ir (4 at 3.24 and 4 at 3.27 Å) and 2 Sn at 3.46 Å [1 more Ge at 3.81 Å]", "Ir1 and Ir2": "4 Ge at 2.48 Å, 4 Ir at 2.99 Å and 4 Ca at 3.27 Å", "Ir3": "3 Ge (1 at 2.45 and 2 at 2.58 Å), 2 Sn at 2.58 Å and 4 Ca at 3.24 Å", "Sn": "4 Ir at 2.58 Å, 4 Ge at 2.99 Å and 4 Ca at 3.46 Å [distorted cuboctahedron]", "Ge1": "4 Ir at 2.58 Å, 4 Sn at 2.99 Å and 4 Ca at 3.46 Å [distorted cuboctahedron]", "Ge2": "5 Ir (1 at 2.45 and 4 at 2.48 Å) and 4 Ca at 3.22 Å [1 more Ca at 3.81 Å]"}, "shortest_distances_of_other_pairs_Å": {"Ge–Ge": 3.97}, "lowest_mixture_of_other_formulas": [{"formula": "CaIr2Ge2", "space_group": "I4/mmm", "share_of_atoms": 0.75, "formation_energy_eV_per_atom": -0.736, "structure_is_from": "the Materials Project"}, {"formula": "CaIr4Sn6", "space_group": "I-42m", "share_of_atoms": 0.11, "formation_energy_eV_per_atom": -0.454, "structure_is_from": "OQMD"}, {"formula": "CaIrSn2", "space_group": "Cmcm", "share_of_atoms": 0.08, "formation_energy_eV_per_atom": -0.629, "structure_is_from": "the Materials Project"}, {"formula": "CaIr2", "space_group": "P6_3/mmc", "share_of_atoms": 0.06, "formation_energy_eV_per_atom": -0.545, "structure_is_by_analogy": true}], "energy_above_that_mixture_meV_per_atom": 47}, "notes_on_the_results": {"notes": ["No lower state came from starting with parallel or opposed spins."]}, "run_times": {"relaxation_and_ground_state": ["The learned potential PET-MAD, first guess at the structure, which DFT may not use (10 atoms): 14 s on 4 vCPUs (AMD EPYC).", "Our DFT code, r²SCAN single point, 8 runs (10 atoms): from 14 s (196 k-points, light settings) to 38 s (196 k-points, spin-polarised, light settings) on 4 vCPUs, summing to 3.4 min.", "Our DFT code, r²SCAN single point, 4 runs (20 atoms, spin-polarised, light settings): from 20 s (98 k-points) to 35 s (108 k-points) on 16 vCPUs (AMD EPYC), summing to 1.7 min.", "Our DFT code, r²SCAN relaxation (10 atoms, 196 k-points, 5 steps): 32 s on 4 vCPUs (AMD EPYC).", "Our DFT code, r²SCAN single point with band energies (10 atoms, 256 k-points, bands at 126 k-points): 16 s on 16 vCPUs (AMD EPYC).", "Our DFT code, r²SCAN single point with density of states (10 atoms, 147 k-points, 1,176-point k-mesh for the density of states): 34 s on 4 vCPUs (AMD EPYC).", "Our DFT code, r²SCAN+SOC single point with density of states (10 atoms, 147 k-points, 1,176-point k-mesh for the density of states): 44 s on 16 vCPUs (AMD EPYC).", "Together these used 62 vCPU-minutes."]}}